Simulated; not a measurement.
{"formula": "Y6AuTe3Se2", "space_group": "C2/m", "property": "relaxed structure and formation energy", "method": {"name": "r²SCAN+rVV10", "program": "dft"}, "notes": ["A learned potential took the relaxation's first steps, and DFT finished it. No distortion of lower symmetry was looked for, except any that an order of spins or orbitals brings, so the crystal may be unstable against one.", "The values with spin–orbit coupling rest on a further run, with no atom moved. All the others leave it out.", "The hull is built from a list of measured and predicted phases of these elements, in the same method. Most of those were relaxed by a learned potential and then loosely by DFT, which in a few left the potential's cell as it was.", "In our tests the cohesive energies of 22 transition metals missed by 0.4 eV per atom on average, and a compound carries its elements' errors in proportion.", "The states at the Fermi level are averaged over about 0.1 eV.", "A label such as Y1 counts that element's sites, in the structure's order.", "The formation energy is relative to hcp Y (ferromagnetic in r²SCAN+rVV10, unlike the real metal; the moments lower that metal by about 40 meV per Y atom), fcc Au, trigonal Te and trigonal Se.", "Our list of phases has no other structure of this formula, so none was compared."], "values": {"formation_energy_eV_per_atom": -1.659, "energy_above_hull_meV_per_atom": 0, "cohesive_energy_eV_per_atom": 5.23, "band_gap_eV": 0.0, "states_at_fermi_level_per_eV_per_atom": 0.3, "unenhanced_sommerfeld_coefficient_mJ_per_K2_per_mol_of_atoms": 0.72, "density_g_per_cm3": 6.53, "volume_Å3_per_atom": 26.93, "magnetic_order": "none", "formation_energy_with_spin_orbit_eV_per_atom": -1.667, "band_gap_with_spin_orbit_eV": 0.0, "states_at_fermi_level_with_spin_orbit_per_eV_per_atom": 0.31, "dimensions_of_bonding": 3, "is_polar": false, "nearest_neighbours_Å": {"Y–Au": 2.83, "Y–Se": 2.92, "Y–Te": 3.08}, "neighbours": {"Y1": "1 Au at 2.84 Å, 2 Se at 2.93 Å and 3 Te (2 at 3.11 and 1 at 3.15 Å)", "Y2": "1 Au at 2.83 Å, 2 Se at 2.92 and 2.93 Å and 3 Te (1 at 3.08, 1 at 3.09 and 1 at 3.12 Å)", "Au": "6 Y (4 at 2.83 and 2 at 2.84 Å) [octahedron]", "Te1": "6 Y (4 at 3.09 and 2 at 3.15 Å)", "Te2": "6 Y (2 at 3.08, 2 at 3.11 and 2 at 3.12 Å)", "Se": "6 Y (2 at 2.92 and 4 at 2.93 Å)"}, "shortest_distances_of_other_pairs_Å": {"Y–Y": 3.93}, "lowest_mixture_of_other_formulas": [{"formula": "Y2TeSe", "space_group": "P6_3/mmc", "share_of_atoms": 0.667, "formation_energy_eV_per_atom": -1.85, "structure_is_by_analogy": true}, {"formula": "Y6AuTe5", "space_group": "C2/m", "share_of_atoms": 0.2, "formation_energy_eV_per_atom": -1.502, "structure_is_from": "Alexandria"}, {"formula": "YAu", "space_group": "Cmcm", "share_of_atoms": 0.133, "formation_energy_eV_per_atom": -0.939, "structure_is_from": "the Materials Project"}], "energy_above_that_mixture_meV_per_atom": -1}, "structure": {"cell": {"a": 7.313, "b": 12.62, "c": 7.405, "beta": 108.98}, "sites": [["Y", "4i", 0.2477, 0, 0.7732], ["Y", "8j", 0.2358, 0.1619, 0.2233], ["Au", "2a", 0, 0, 0], ["Te", "2d", 0, 0.5, 0.5], ["Te", "4h", 0, 0.1718, 0.5], ["Se", "4g", 0, 0.3347, 0]], "relaxed_in": "r²SCAN+rVV10", "before_relaxation": {"source": "a calculated one from the Alexandria database", "space_group": "C2/m", "cell": {"a": 7.351, "b": 12.705, "c": 7.442, "beta": 109.1}, "sites": [["Y", "4i", 0.2514, 0, 0.7727], ["Y", "8j", 0.238, 0.1639, 0.2244], ["Au", "2a", 0, 0, 0], ["Te", "2d", 0, 0.5, 0.5], ["Te", "4h", 0, 0.1706, 0.5], ["Se", "4g", 0, 0.3347, 0]]}}, "notes_on_the_results": {"notes": ["Through its 3 Te and 2 Se, each Y shares edges with 8 Y, and corners with 9 Y (Y–Se/Te–Y 83 to 180°). That count leaves out Au.", "The relaxed crystal is itself among the listed phases, one from Alexandria.", "No lower state came from starting with parallel spins."], "on_the_method": {"known_error": "On compounds with a large volume per atom in our tests, it missed measured formation enthalpies by 0.06 eV per atom and volumes by 1.7% on average. Its competing phases and elements may have used any of our builds. Put on one zero, their energies agreed within 0.13 meV per atom in nine of ten, but about one magnetic run in fifty ended in another state."}}, "run_times": {"relaxation_and_ground_state": ["The learned potential PET-MAD, first guess at the structure, which DFT may not use (12 atoms): 15 s on 4 vCPUs (AMD EPYC).", "r²SCAN+rVV10 single point, 2 runs (12 atoms): 18 s (3×3×3 k-mesh, spin-polarised) and 20 s (96 k-points, light settings) on 4 vCPUs (AMD EPYC).", "r²SCAN+rVV10 single point, 3 runs (12 atoms): from 11 s (96 k-points, spin-polarised, light settings) to 14 s (288 k-points) on 16 vCPUs (AMD EPYC), summing to 36 s.", "r²SCAN+rVV10 relaxation (12 atoms, 5×5×5 k-mesh, 6 steps): 17 s on 16 vCPUs (AMD EPYC).", "r²SCAN+rVV10 single point with band energies (12 atoms, 160 k-points, bands at 241 k-points): 26 s on 16 vCPUs (AMD EPYC).", "r²SCAN+rVV10 single point with density of states (12 atoms, 63 k-points, 504-point k-mesh for the density of states): 15 s on 16 vCPUs (AMD EPYC).", "r²SCAN+rVV10+SOC single point with density of states (12 atoms, 63 k-points, 504-point k-mesh for the density of states): 47 s on 16 vCPUs (AMD EPYC).", "Together these used 41 vCPU-minutes."]}}